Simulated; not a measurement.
{"compound": "Hf(C5H5)2(CH3Se)2", "formula": "C12H16HfSe2", "g_per_mol": 496.7, "ligands_with_charges_guessed_from_their_bond_lengths": {"C5H5": "c1cc[cH-]c1, bound by 5 C", "CH3Se": "C[Se-], bound by 1 Se"}, "crystal": "The start is a measured structure (at 120 K, Hector et al., 2008, doi:10.1021/cm800802g; COD 4001226). As it's used here, it's in P4_12_12 and is made of molecules, with 4 C12H16HfSe2 in a primitive cell.", "method": "Plane-wave PAW DFT in VASP 6.6.1, at 520 eV, without spin–orbit coupling. rev-vdW-DF2 relaxed the crystal, with its cell and in its starting symmetry unless a mode at Γ proved clearly unstable, and the free molecule. r²SCAN-D4, r²SCAN+rVV10 and, in all but the dearest crystals, PBE0-D4 are single points on those structures. The compound is taken to stay this crystal and to evaporate whole: melting, other crystal forms, the loss of a ligand and decomposition weren't calculated, so a value doesn't show that it can be sublimed. Each molecule is in a cube that keeps it over 9 Å from its images, with a dipole correction. The crystal's k-mesh is 2×2×1 for its energies, in a primitive cell of 9.5×9.5×14.5 Å, and repeats over at least 10.5 Å for its relaxation. PBE0's exact exchange is cut off at 7 Å in both phases. No larger or smaller molecule was tried in the vapour. Every method shares rev-vdW-DF2's harmonic vibrations. The crystal has no thermal expansion or disorder, which overstates the entropy of sublimation and the pressure. The gas is ideal, with one conformer and any mirror image. Above its melting point the real pressure is the liquid's, which is lower. The vibrations come from finite differences, of 0.015 Å in the gas and 0.015 Å in the crystal, in a cell of 248 atoms at one k-point, with Phonopy and no dipole–dipole correction. Imaginary modes count as real, and none as under 8 cm⁻¹. By our own approximation, each group that can turn has a weak further spring, so that its entropy tends to a free rotor's and doesn't grow without limit.", "known_errors": ["In a check against measurements, rev-vdW-DF2 met our marks for enthalpies and temperatures, but missed our mark for changes between like compounds. They're mostly halides, carbonyls, cyclopentadienyls and β-diketonates, with no amide or alkoxide. Some vibrations, single points and gases' shapes were redone after its first scores.", "On 69 measured crystals the enthalpy's mean error was 13% in rev-vdW-DF2, 13% in r²SCAN-D4, 19% in r²SCAN+rVV10 and 11% in PBE0-D4, with biases of +8%, +3%, +17% and +3%. Part of that is the measurements', as two of one compound differ by 13% on average, in the 39 that have several. In rev-vdW-DF2 the change between 92 like pairs was off by 14 kJ/mol (81% of its mean size), with the right sign in 40 of the 53 changes of 10 kJ/mol or more.", "On 29, the kelvins at which a measured pressure is reached were off by 8%, 12%, 8% and 12%, in that order of methods, and the pressures by a mean 1.0, 1.6, 1.0 and 1.7 powers of ten. For the 16 metal-organics, hypothetical packings included, log10 of the calculated pressure over the measured one averaged +1.2, +1.9, +0.1 and +2.4, and 9 M(acac)3's entropies of sublimation were 12 to 20% too high, which r²SCAN+rVV10's high enthalpies offset.", "Hypothetical packings were off by 24% in 25 enthalpies and 15% in 6 temperatures, in rev-vdW-DF2. The worst temperature, ZrBr4's, was off by -44%.", "A second DFT program, our DFT code, repeated 44 early crystals' static energies on the same structures. It differed by a mean 1.5% in r²SCAN+rVV10, but was always lower in rev-vdW-DF2: by 4 to 7% for compounds with carbon, and by up to 18% for halides.", "In small crystals, 680 eV (six tested) or finer grids (five) moved the static energies by 0.6% at most. Another 3 Å on the least vacuum and the mesh's least repeat (eleven) moved them by up to 0.3%, or 2% in SbI3. A larger cell for the vibrations moved six crystals' entropies by up to 1.6%, and their lowest optical modes by up to 7%, but in 39 whose first cell had forces of over 0.04 eV/Å it moved the entropy by up to 6%, and in 17 of those a low mode by 10 to 58%. ", "For a random 30 early molecules of over 35 atoms, a longer search of the gas's shapes, from another seed, gained at most 0.6 kJ/mol (0.3% of the static energy). "], "spin": {"net_unpaired_electrons": "0", "about": "No other spin of the crystal's own molecule was calculated."}, "sublimation": [{"change": "Hf(C5H5)2(CH3Se)2, crystal → Hf(C5H5)2(CH3Se)2, gas", "static_energy_kJ_per_mol": {"rev-vdW-DF2": 127.5, "r²SCAN-D4": 110.8, "r²SCAN+rVV10": 128.7, "PBE0-D4": 115.6, "range": "17.9 kJ/mol, 15% of their mean size"}, "enthalpy_at_298_K_kJ_per_mol": {"rev-vdW-DF2": 123.1, "r²SCAN-D4": 106.3, "r²SCAN+rVV10": 124.3, "PBE0-D4": 111.1, "range": "18.0 kJ/mol, 15% of their mean size"}, "entropy_at_298_K_and_1_bar_J_per_mol_K": 208, "zero_point_change_kJ_per_mol": -2.0}], "vapour_pressure_over_the_crystal": {"°C": [25, 150, 200, 250], "log10_Pa": {"r²SCAN-D4": [-2.8, 2.7, 4.1, 5.1], "r²SCAN+rVV10": [-5.9, 0.5, 2.1, 3.3], "PBE0-D4": [-3.6, 2.1, 4.7]}, "K_at_which_it_is_133_Pa_(1_Torr)": {"rev-vdW-DF2": 470, "r²SCAN-D4": 405, "r²SCAN+rVV10": 475, "PBE0-D4": 424, "range": "70 K, 16% of their mean size"}}, "parts_of_the_first_static_energy_kJ_per_mol": {"parting_the_rigid_molecules_in_rev-vdW-DF2": 130.7, "their_relaxing_in_the_gas_in_rev-vdW-DF2": -3.2, "the_D4_term_of_r²SCAN-D4": 62.3, "the_D4_term_of_PBE0-D4": 107.0}, "in_rev-vdW-DF2": {"mean_bonds_Å": {"measured": {"Hf–Se": 2.611, "Hf–C": 2.486}, "relaxed_crystal": {"Hf–Se": 2.621, "Hf–C": 2.49}, "gas": {"Hf–Se": 2.607, "Hf–C": 2.498}}, "crystal": {"density_g_per_cm3": 2.517, "short_contacts_between_molecules_Å": {"Se···H": 2.82, "C···H": 2.78, "C···C": 3.46}, "lowest_optical_modes_at_Γ_cm-1": "14 16 17 25 25 34 34 39 40 43 43 47", "space_group": "P4_12_12", "hall_symbol": "P 4abw 2nw", "cell_Å_and_degrees": [9.494, 9.494, 14.544, 90.0, 90.0, 90.0], "fractional_sites": "Hf 0.0351 0.0351 0.0000; Se 0.9861 0.8223 0.1103; C 0.9886 0.6529 0.0304; C 0.0443 0.1500 0.1542; C 0.8990 0.1492 0.1285; C 0.1176 0.2388 0.0919; C 0.8835 0.2363 0.0502; C 0.0187 0.2899 0.0263; H 0.9466 0.5650 0.0713; H 0.0965 0.6275 0.0084; H 0.9210 0.6722 0.9703; H 0.0910 0.0933 0.2119; H 0.8149 0.0924 0.1633; H 0.2301 0.2626 0.0930; H 0.7853 0.2596 0.0152; H 0.0421 0.3598 0.9689"}, "gas": {"Hf(C5H5)2(CH3Se)2": {"search": "The learned potential OrbMol-v2 relaxed 24 shaken starts, with any groups turned, and no other isomer tried. DFT relaxed the shape that it has in the crystal's start, and the potential's lowest. They ended within 0.3 kJ/mol. One ring was then turned halfway to its next atom and it was relaxed again, which gained under 0.3 kJ/mol, if anything.", "ligand_atoms_at_bonding_distance": "Hf has 10 C and 2 Se", "dipole_D": 2.58, "symmetry_within_0.3_Å": {"symmetry_number": 2, "is_chiral": true}, "lowest_modes_cm-1": "44 56 65 88 99 105 111 123 134 139 142 164", "structure_Å": "Hf 0.361 0.321 0.129; Se -0.052 -1.069 -2.038; Se -1.752 -0.531 1.396; C -1.859 -0.521 -2.641; C -1.548 -2.503 1.428; C 1.740 -1.736 0.586; C 1.560 -1.072 1.824; C 2.527 -0.896 -0.256; C 2.219 0.186 1.747; C 2.831 0.285 0.465; C -0.813 2.417 0.866; C -1.314 2.114 -0.434; C 0.563 2.728 0.743; C -0.246 2.239 -1.356; C 0.922 2.601 -0.629; H -2.143 -1.194 -3.459; H -1.854 0.514 -3.005; H -2.557 -0.624 -1.800; H -0.724 -2.802 2.088; H -1.362 -2.854 0.405; H -2.489 -2.917 1.810; H 1.340 -2.709 0.314; H 1.004 -1.441 2.681; H 2.841 -1.126 -1.272; H 2.275 0.923 2.545; H 3.424 1.120 0.102; H -1.389 2.414 1.788; H -2.335 1.826 -0.668; H 1.230 3.010 1.555; H -0.294 2.071 -2.428; H 1.904 2.786 -1.058"}}}, "run_times": ["r²SCAN single point on a molecule, to choose its spin, in VASP (31 atoms): 56 s on 16 vCPUs (Intel Xeon).", "rev-vdW-DF2 relaxation of a crystal and its cell in VASP (124 atoms): 1,021 s on 16 vCPUs (AMD EPYC).", "rev-vdW-DF2 force constants of a crystal by finite differences in VASP, 4 runs (248 atoms): 2,517 to 3,212 s each on 32 vCPUs (AMD EPYC, Intel Xeon).", "phonons and free energies from the force constants, in Phonopy (124 atoms): 3 s on 4 vCPUs (AMD EPYC).", "single points on a crystal, up to r²SCAN+rVV10, in VASP (124 atoms): 486 s on 16 vCPUs (AMD EPYC).", "single points on a crystal, up to PBE0, in VASP (124 atoms): 1,171 s on 16 vCPUs (AMD EPYC).", "rev-vdW-DF2 single point on a molecule in its crystal's shape, in VASP (31 atoms): 76 s on 16 vCPUs (AMD EPYC).", "a search of a molecule's shapes, with the learned potential OrbMol-v2 (31 atoms): 173 s on 8 vCPUs (AMD EPYC).", "rev-vdW-DF2 relaxation of a molecule in VASP, 3 runs (31 atoms): 466 to 1,475 s each on 16 vCPUs (AMD EPYC, Intel Xeon).", "rev-vdW-DF2 force constants of a molecule by finite differences in VASP, 2 runs (31 atoms): 1,411 to 2,221 s each on 16 vCPUs (AMD EPYC).", "single points on a molecule, up to r²SCAN+rVV10, in VASP (31 atoms): 222 s on 16 vCPUs (AMD EPYC).", "single points on a molecule, up to PBE0, in VASP (31 atoms): 151 s on 16 vCPUs (AMD EPYC)."]}